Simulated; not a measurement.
{"formula": "LaCuZn3", "space_group": "Cmcm", "property": "Bader charges", "method": {"name": "r²SCAN, with Bader's analysis of the density", "program": "our DFT code", "known_error": "In our tests on over 100 crystals, our DFT code's and VASP's mean charges of an element differed by 0.01 e in the median, and by about 0.3 e at most, in perchlorates, where our DFT code's match a calculation with all the electrons."}, "notes": ["Sites are numbered by element in the order of the structure's list, and are given only where an element's atoms differ by 0.05 e or more.", "A Bader charge is not an oxidation state: in a salt it's usually smaller, and in an alloy it also counts how the atoms share the space.", "Our own script averages the atoms' charges, and gives any maximum of the density on a bond between two like atoms of a non-metal or metalloid to those atoms.", "Electrons between the atoms, as in an electride, count as an atom's unless the density has a maximum there."], "structure": {"cell": {"a": 5.97, "b": 10.121, "c": 6.206}, "sites": [["La", "4c", 0, 0.2349, 0.25], ["Cu", "4c", 0, 0.6431, 0.25], ["Zn", "4c", 0, 0.884, 0.25], ["Zn", "8e", 0.2826, 0, 0]], "relaxed_in": "r²SCAN", "starting_structure": "a calculated one from the Alexandria database"}, "values": {"mean_charges_e": {"La": 1.51, "Cu": -0.64, "Zn": -0.29}, "charges_of_unlike_sites_e": {"Zn1": -0.39, "Zn2": -0.24}, "mean_basin_volumes_Å3": {"La": 22.8, "Cu": 17.9, "Zn": 17.7}}, "ground_state": {"method": "r²SCAN", "program": "our DFT code", "energy_above_hull_meV_per_atom": 39, "magnetic_order": "none"}, "run_times": {"this_property": ["Our DFT code, r²SCAN single point with Bader charges (10 atoms, 504 k-points): 40 s on 4 vCPUs (AMD EPYC)."]}}